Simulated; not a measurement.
{"formula": "Nb3Ir", "space_group": "Pm-3n", "property": "core-level binding energy in X-ray photoemission", "of": {"line": "Nb 3d5/2"}, "method": {"name": "HSE06 without the valence electrons' spin–orbit coupling, with a core electron lifted to the Fermi level on one atom in a supercell of 32 atoms, and the valence electrons relaxed (ΔSCF)", "program": "dft", "known_error": "In our tests without moments, this calculation in HSE06 put 15 measured lines of elements past Ti too low by 0.4 to 2.8 eV, so only differences between one element's crystals should be set against measurements."}, "notes": ["The energies are the calculation's own, with no measured line to set their scale. In the supercell, the DFT code's search for a lower state of the electrons was off. Satellites, vibrations and surfaces are left out."], "values": {"binding_energy_from_the_fermi_level_eV": 201.92, "counted_from": "the Fermi level"}, "structure": {"cell": {"a": 5.149}, "sites": [["Nb", "6c", 0.25, 0, 0.5], ["Ir", "2a", 0, 0, 0]], "relaxed_in": "r²SCAN", "starting_structure": "a measured one from the Crystallography Open Database"}, "ground_state": {"method": "r²SCAN", "program": "dft", "energy_above_hull_meV_per_atom": 0, "magnetic_order": "none"}, "notes_on_the_results": {"notes": ["The same calculation in plain r²SCAN gives 203.28 eV. Part of that difference is the core's own, and alike in all of the element's crystals.", "The energies include +0.05 eV, by which a finer search of the k-points moves their zero in the ground state's own functional."]}, "run_times": {"this_property": ["HSE06 single point (8 atoms, 256 k-points): 37 s on 16 vCPUs (AMD EPYC).", "HSE06 ΔSCF core-level binding energy from a ground state and a spin-polarised core-hole run (32 atoms, 4×4×4 k-mesh): 17 min on 32 vCPUs (AMD EPYC).", "r²SCAN single point (8 atoms, 256 k-points): 4 s on 4 vCPUs (AMD EPYC).", "r²SCAN ΔSCF core-level binding energy from a ground state and a spin-polarised core-hole run (32 atoms, 4×4×4 k-mesh): 79 s on 16 vCPUs (AMD EPYC).", "Together these used 9.4 vCPU-hours."]}}